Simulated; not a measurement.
{"material": "IrGa on α-Ga₂O₃(0001)", "family": "contacts to zinc oxide and gallium oxide", "design": {"semiconductor": "alpha-Ga2O3", "face": "(0001)", "contact": "IrGa"}, "name": "IrGa on α-Ga₂O₃(0001)", "semiconductor": "alpha-Ga2O3", "semiconductor_face": "(0001)", "contact": "IrGa", "contact_structure": "relaxed from COD 1523837", "contact_space_group": "Pm-3m", "spin": "none, so any magnetic order is left out", "terminating_element": null, "segregated_element": null, "method": "Periodic cells of alternating semiconductor and contact, each with two interfaces and its own orientation of the contact, which takes the strain. The learned potential PET-MAD chose each cell's endings and arrangement. Our DFT code then relaxed all but the semiconductor's middle in r²SCAN (PAW, 480 eV). A barrier joins r²SCAN's Fermi level to the bulk's HSE06 band edges through the electrostatic potential in that middle, with spin–orbit coupling in the valence edge. It and the interface energy are means of the cell's two interfaces. The interface energy is against the bulk semiconductor and the strained contact, whose strain energy is the learned potential's, at the chemical potentials given, which are in the middle of any range that is left free, and against the pure element for any added atoms. That with no reservoir has each cell at the potentials that favour it least, of those that the two crystals allow. A relaxation has settled once its forces are under 0.12 eV/Å and the next step promises under 0.03 eV, or once they are under 0.35 eV/Å and two steps have gained under 0.03 eV.", "check_against_measurements": {"summary": "This method failed its comparison with measurements on such contacts. Against published electron barriers of 28 contacts on ZnO and β-Ga₂O₃, it was 0.57 eV off (root mean square), and 0.28 eV too low on average. The difference between two contacts was 0.75 eV off, which is worse than the 0.25 eV of predicting none, as it makes barriers vary with the metal far more than measured ones do. Compounds and interface energies are unchecked. That comparison came before the search was made to favour stoichiometric faces, and a rerun of most of its cases was still worse than predicting none. The calculated gaps of ZnO and β-Ga₂O₃ are only 2.50 and 4.19 eV, against a measured 3.35 (as quoted in Allen's thesis, University of Canterbury, 2008) and 4.88 (as quoted by Mock et al., Physical Review B 96, 245205, 2017), so hole barriers are probably too low. So these values are this method's, and aren't known to be a real contact's.", "properties": {}}, "notes": ["with one cell, the barrier is that of the arrangement found, and another search could give a different one", "every interface is clean and at 0 K; the search lets the outer 3 to 4 Å of each crystal mix, which for a reactive metal can take up most or all of the contact, as that may be only 11 Å thick", "the search is short and can miss the lowest arrangement, and the barriers have no image lowering or band bending", "the k-mesh is shifted to leave out the zone's centre, so states at a band's very edge aren't sampled; a negative barrier means that the Fermi level lies in the band, and its size is rough", "VASP supplied the band edges' small steps from the k-mesh to the true extrema, and the spin–orbit shift", "in choosing the cells, any more or less O than a stoichiometric face has was priced at whichever end of the semiconductor's range of chemical potentials favours it least"], "electron_barrier_eV": 1.5, "hole_barrier_eV": 3.12, "hse06_band_gap_eV": 4.62, "interface_energy_J_per_m2": 1.04, "interface_energy_with_no_reservoir_J_per_m2": 1.25, "values_are": "means over the cells", "cells_without_a_result": 0, "barrier_standard_error_eV": 0.27, "barrier_standard_error_is": "from the 0.27 eV by which such a contact's cells usually scatter", "chemical_potentials_against_the_elements_eV": {"Ga": -0.43, "O": -3.16, "Ir": -0.43}, "cells": [{"contact_face": "(111)", "contact_strains_percent": [0.9, 0.9], "area_angstrom2": 64.5, "formula": "Ga92Ir28O90", "electron_barrier_eV": 1.5, "hole_barrier_eV": 3.12, "interface_energy_J_per_m2": 1.04, "k_mesh": [4, 4, 1], "largest_force_eV_per_angstrom": 0.116, "relaxation_settled": true, "thickest_mixed_layer_angstrom": 0.0, "contact_atoms": 60, "contact_atoms_over_3.6_angstrom_from_the_semiconductors": 38, "structure_from_the_learned_potential": {"lattice_angstrom": [[0.0, 8.633, 0.0], [-7.476, -4.317, 0.0], [3.421, 1.23, 36.889]], "species": ["Ir", "Ir", "Ir", "Ir", "Ga", "Ga", "Ga", "Ga", "Ir", "Ir", "Ir", "Ir", "Ga", "Ga", "Ga", "Ga", "Ga", "Ga", "Ga", "O", "O", "O", "O", "O", "O", "O", "O", "O", "Ga", "Ga", "Ga", "Ga", "Ga", "Ga", "O", "O", "O", "O", "O", "O", "O", "O", "O", "Ga", "Ga", "Ga", "Ga", "Ga", "Ga", "O", "O", "O", "O", "O", "O", "O", "O", "O", "Ga", "Ga", "Ga", "Ga", "Ga", "Ga", "O", "O", "O", "O", "O", "O", "O", "O", "O", "Ga", "Ga", "Ga", "Ga", "Ga", "Ga", "O", "O", "O", "O", "O", "O", "O", "O", "O", "Ga", "Ga", "Ga", "Ga", "Ga", "Ga", "O", "O", "O", "O", "O", "O", "O", "O", "O", "Ga", "Ga", "Ga", "Ga", "Ga", "Ga", "O", "O", "O", "O", "O", "O", "O", "O", "O", "Ga", "Ga", "Ga", "Ga", "Ga", "Ga", "O", "O", "O", "O", "O", "O", "O", "O", "O", "Ga", "Ga", "Ga", "Ga", "Ga", "Ga", "O", "O", "O", "O", "O", "O", "O", "O", "O", "Ga", "Ga", "Ga", "Ga", "Ga", "Ga", "O", "O", "O", "O", "O", "O", "O", "O", "O", "Ga", "Ga", "Ga", "Ga", "Ga", "Ga", "Ga", "Ir", "Ir", "Ir", "Ir", "Ga", "Ga", "Ga", "Ga", "Ir", "Ir", "Ir", "Ir", "Ga", "Ga", "Ga", "Ga", "Ir", "Ir", "Ir", "Ir", "Ga", "Ga", "Ga", "Ga", "Ir", "Ir", "Ir", "Ir", "Ga", "Ga", "Ga", "Ga", "Ir", "Ir", "Ir", "Ir", "Ga", "Ga", "Ga", "Ga"], "cartesian_positions_angstrom": [[-2.737, 0.955, -16.263], [-6.515, -1.225, -16.15], [-6.518, 3.099, -16.187], [-2.827, 5.258, -16.157], [-1.408, 7.49, -15.211], [-1.62, 3.15, -15.136], [-5.32, 0.741, -15.102], [-5.168, 5.287, -14.473], [-4.146, 2.947, -14.555], [-0.366, 5.238, -14.509], [-0.228, 1.094, -14.362], [-3.853, -1.216, -14.361], [-2.654, 0.89, -13.708], [-6.324, 2.547, -13.382], [-2.175, 6.154, -12.974], [-0.244, 3.16, -12.704], [-3.439, 3.2, -12.276], [-4.785, -0.173, -12.094], [-0.133, 0.255, -12.001], [-6.722, 2.896, -11.551], [-1.729, 2.845, -11.485], [-6.655, -0.066, -11.488], [-4.131, 1.522, -11.322], [-1.742, 5.862, -11.235], [-1.785, -0.039, -11.221], [-6.758, -2.639, -11.108], [-4.401, 4.175, -11.092], [-4.073, -1.497, -11.066], [-0.016, 5.738, -10.489], [-5.003, 5.742, -10.29], [-2.486, 1.405, -10.276], [-2.498, 7.165, -9.935], [-4.985, 2.904, -9.801], [-7.428, -1.486, -9.7], [-5.958, 1.43, -9.138], [-0.746, 4.41, -9.088], [-0.748, 7.046, -9.034], [-3.249, 2.738, -8.99], [-0.988, 1.447, -8.948], [-5.793, 4.427, -8.95], [-3.229, 0.108, -8.942], [-3.471, 5.752, -8.928], [-5.74, -1.554, -8.899], [-2.49, 4.32, -8.174], [-4.964, 0.016, -8.146], [-0.025, 8.601, -8.125], [-0.014, 5.765, -7.595], [-2.499, 1.43, -7.503], [-4.971, 5.756, -7.494], [-6.506, 0.021, -6.783], [-1.731, 5.615, -6.764], [-6.722, 2.988, -6.756], [-4.248, 1.32, -6.75], [-1.728, 3.013, -6.757], [-1.506, -0.012, -6.729], [-4.006, 4.297, -6.725], [-6.724, -3.007, -6.715], [-4.225, -1.3, -6.701], [0.007, 2.894, -5.903], [-2.484, -1.456, -5.897], [-5.002, 2.877, -5.891], [-4.975, -0.003, -5.298], [-7.482, -4.305, -5.29], [-2.496, 4.306, -5.311], [-3.24, -0.125, -4.491], [-0.763, 1.577, -4.491], [-3.472, 2.868, -4.497], [-5.744, 4.187, -4.491], [-3.247, 5.879, -4.497], [-5.965, -1.435, -4.496], [-0.754, 4.191, -4.504], [-5.743, 1.564, -4.498], [-0.977, 7.19, -4.498], [-2.492, 1.439, -3.657], [-4.984, -2.878, -3.657], [0.0, 5.755, -3.657], [0.0, 2.878, -3.064], [-2.492, -1.439, -3.064], [-4.984, 2.878, -3.064], [-6.72, 0.128, -2.24], [-1.736, 2.75, -2.24], [-6.498, -2.878, -2.24], [-1.736, 0.128, -2.24], [-4.228, -1.567, -2.24], [-1.513, 5.755, -2.24], [-4.228, 4.445, -2.24], [-6.72, 2.75, -2.24], [-4.005, 1.439, -2.24], [-4.984, 0.0, -1.417], [-7.476, -4.316, -1.417], [-2.492, 4.316, -1.417], [-2.492, 1.439, -0.823], [-4.984, 5.755, -0.823], [-7.476, 1.439, -0.823], [-0.757, 1.311, 0.0], [-5.741, -1.311, 0.0], [-0.979, 4.316, 0.0], [-3.249, 5.627, 0.0], [-0.757, 7.322, 0.0], [-3.471, 0.0, 0.0], [-5.741, 1.311, 0.0], [-3.249, 3.006, 0.0], [-5.963, 4.316, 0.0], [0.0, 2.878, 0.823], [-2.492, -1.439, 0.823], [-4.984, 2.878, 0.823], [-4.984, 0.0, 1.417], [-7.476, -4.316, 1.417], [-2.492, 4.316, 1.417], [-4.228, 1.567, 2.24], [-6.72, -0.128, 2.24], [-4.005, -1.439, 2.24], [-6.72, -2.75, 2.24], [-1.736, -0.128, 2.24], [-6.498, 2.878, 2.24], [-1.736, 5.884, 2.24], [-4.228, 4.188, 2.24], [-1.513, 2.878, 2.24], [-2.492, 1.439, 3.064], [-4.984, -2.878, 3.064], [0.0, 5.755, 3.064], [0.0, 2.878, 3.657], [-2.492, -1.439, 3.657], [-4.984, 2.878, 3.657], [-5.744, -1.579, 4.491], [-3.238, 0.128, 4.507], [-5.964, 1.458, 4.509], [-0.747, 7.083, 4.529], [-5.757, 4.434, 4.508], [-0.978, 1.43, 4.511], [-3.258, 2.738, 4.479], [-0.746, 4.455, 4.459], [-3.477, 5.755, 4.475], [-4.99, 0.001, 5.268], [-7.476, -4.303, 5.347], [-2.485, 4.305, 5.253], [-2.484, 1.437, 5.927], [-5.022, -2.871, 5.89], [0.019, 5.746, 5.906], [-1.727, 5.637, 6.654], [-1.738, 3.005, 6.68], [-6.503, -0.028, 6.697], [-4.047, 4.344, 6.699], [-4.218, -1.296, 6.71], [-4.235, 1.301, 6.746], [-6.731, -3.022, 6.79], [-1.537, -0.028, 6.84], [-6.724, 2.998, 6.888], [-2.499, 7.129, 7.481], [-4.964, 2.885, 7.549], [-0.028, 2.87, 7.689], [-5.011, -0.024, 8.039], [-2.52, 4.324, 8.047], [-0.02, 0.013, 8.245], [-0.844, 4.216, 8.817], [-3.578, 3.019, 8.844], [-3.181, 5.958, 8.858], [-5.915, -1.35, 8.981], [-0.783, 1.569, 8.985], [-5.744, 1.464, 9.071], [-0.912, 7.176, 9.228], [-3.389, 0.052, 9.253], [-5.845, 4.403, 9.319], [-4.823, -2.625, 9.764], [-0.066, 5.502, 9.842], [-3.956, 1.71, 10.034], [-2.346, -1.03, 10.49], [-0.752, 2.098, 10.721], [-5.969, 3.879, 11.139], [-5.55, -0.117, 11.48], [-0.505, 4.177, 12.112], [-4.162, -2.116, 12.127], [-0.654, 0.078, 12.269], [-4.528, 2.2, 12.307], [-3.013, 4.253, 12.212], [-7.028, 2.115, 12.866], [-3.09, 0.111, 12.936], [-6.688, -2.216, 12.954], [-1.862, 2.213, 13.92], [-5.586, 4.328, 13.938], [-1.845, 6.494, 13.933], [-5.544, -0.011, 14.032], [-4.298, 2.214, 14.78], [-0.649, 4.34, 14.65], [-4.305, -2.206, 14.69], [-0.601, 0.009, 14.758], [-6.83, -2.127, 15.603], [-3.096, 0.01, 15.652], [-6.808, 2.144, 15.629], [-3.09, 4.34, 15.653], [-5.58, 0.008, 16.518], [-1.844, 2.169, 16.441], [-5.585, 4.333, 16.45], [-1.835, 6.485, 16.451], [-0.592, 0.014, 17.331], [-4.346, -2.135, 17.327], [-0.586, 4.321, 17.299], [-4.335, 2.163, 17.348], [-6.826, -2.156, 18.139], [-3.077, 0.016, 18.227], [-6.835, 2.174, 18.213], [-3.098, 4.33, 18.183], [-1.857, 6.488, 18.992], [-5.599, 4.335, 19.02], [-1.814, 2.172, 19.027], [-5.583, 0.005, 19.046], [-0.634, -0.028, 19.99], [-4.276, -2.151, 19.962], [-0.622, 4.377, 19.86], [-4.338, 2.169, 19.91]]}, "structure_relaxed_in_r2scan": {"lattice_angstrom": [[0.0, 8.633, 0.0], [-7.476, -4.317, 0.0], [3.41, 1.193, 36.884]], "species": ["Ir", "Ir", "Ir", "Ir", "Ga", "Ga", "Ga", "Ga", "Ir", "Ir", "Ir", "Ir", "Ga", "Ga", "Ga", "Ga", "Ga", "Ga", "Ga", "O", "O", "O", "O", "O", "O", "O", "O", "O", "Ga", "Ga", "Ga", "Ga", "Ga", "Ga", "O", "O", "O", "O", "O", "O", "O", "O", "O", "Ga", "Ga", "Ga", "Ga", "Ga", "Ga", "O", "O", "O", "O", "O", "O", "O", "O", "O", "Ga", "Ga", "Ga", "Ga", "Ga", "Ga", "O", "O", "O", "O", "O", "O", "O", "O", "O", "Ga", "Ga", "Ga", "Ga", "Ga", "Ga", "O", "O", "O", "O", "O", "O", "O", "O", "O", "Ga", "Ga", "Ga", "Ga", "Ga", "Ga", "O", "O", "O", "O", "O", "O", "O", "O", "O", "Ga", "Ga", "Ga", "Ga", "Ga", "Ga", "O", "O", "O", "O", "O", "O", "O", "O", "O", "Ga", "Ga", "Ga", "Ga", "Ga", "Ga", "O", "O", "O", "O", "O", "O", "O", "O", "O", "Ga", "Ga", "Ga", "Ga", "Ga", "Ga", "O", "O", "O", "O", "O", "O", "O", "O", "O", "Ga", "Ga", "Ga", "Ga", "Ga", "Ga", "O", "O", "O", "O", "O", "O", "O", "O", "O", "Ga", "Ga", "Ga", "Ga", "Ga", "Ga", "Ga", "Ir", "Ir", "Ir", "Ir", "Ga", "Ga", "Ga", "Ga", "Ir", "Ir", "Ir", "Ir", "Ga", "Ga", "Ga", "Ga", "Ir", "Ir", "Ir", "Ir", "Ga", "Ga", "Ga", "Ga", "Ir", "Ir", "Ir", "Ir", "Ga", "Ga", "Ga", "Ga", "Ir", "Ir", "Ir", "Ir", "Ga", "Ga", "Ga", "Ga"], "cartesian_positions_angstrom": [[-2.753, 0.955, -16.26], [-6.526, -1.224, -16.17], [-6.542, 3.097, -16.193], [-2.854, 5.259, -16.18], [-1.426, 7.49, -15.193], [-1.618, 3.155, -15.154], [-5.337, 0.767, -15.098], [-5.164, 5.301, -14.435], [-4.14, 2.944, -14.542], [-0.385, 5.247, -14.487], [-0.246, 1.082, -14.366], [-3.863, -1.194, -14.353], [-2.665, 0.902, -13.71], [-6.333, 2.569, -13.39], [-2.194, 6.136, -12.969], [-0.301, 3.254, -12.742], [-3.456, 3.15, -12.251], [-4.77, -0.196, -12.071], [-0.142, 0.267, -11.988], [-6.718, 2.89, -11.539], [-1.722, 2.844, -11.455], [-6.666, -0.108, -11.429], [-4.148, 1.519, -11.259], [-1.76, 5.875, -11.211], [-1.782, -0.038, -11.182], [-6.739, -2.688, -11.061], [-4.378, 4.161, -11.063], [-4.084, -1.48, -10.991], [-0.026, 5.736, -10.495], [-4.996, 5.725, -10.273], [-2.477, 1.409, -10.245], [-2.495, 7.176, -9.92], [-4.988, 2.884, -9.797], [-7.414, -1.472, -9.739], [-5.966, 1.424, -9.101], [-0.747, 4.411, -9.066], [-0.745, 7.053, -9.012], [-3.254, 2.736, -8.952], [-0.978, 1.468, -8.919], [-5.774, 4.407, -8.912], [-3.225, 0.114, -8.902], [-3.468, 5.753, -8.898], [-5.757, -1.563, -8.859], [-2.484, 4.317, -8.174], [-4.968, 0.006, -8.142], [-0.022, 8.611, -8.128], [-0.01, 5.764, -7.599], [-2.498, 1.432, -7.494], [-4.97, 5.753, -7.49], [-6.507, 0.027, -6.752], [-1.723, 5.615, -6.744], [-6.726, 2.985, -6.733], [-4.246, 1.318, -6.726], [-1.726, 3.011, -6.729], [-1.506, -0.008, -6.708], [-4.008, 4.3, -6.698], [-6.72, -3.009, -6.692], [-4.226, -1.305, -6.678], [0.011, 2.895, -5.903], [-2.482, -1.458, -5.899], [-5.003, 2.877, -5.891], [-4.975, -0.001, -5.301], [-7.48, -4.307, -5.297], [-2.494, 4.306, -5.316], [-3.243, -0.125, -4.475], [-0.761, 1.573, -4.476], [-3.471, 2.872, -4.479], [-5.747, 4.186, -4.474], [-3.243, 5.876, -4.479], [-5.963, -1.432, -4.478], [-0.756, 4.191, -4.487], [-5.742, 1.563, -4.48], [-0.977, 7.192, -4.483], [-2.492, 1.439, -3.657], [-4.984, -2.878, -3.657], [0.0, 5.755, -3.657], [0.0, 2.878, -3.064], [-2.492, -1.439, -3.064], [-4.984, 2.878, -3.064], [-6.72, 0.128, -2.24], [-1.736, 2.75, -2.24], [-6.498, -2.878, -2.24], [-1.736, 0.128, -2.24], [-4.228, -1.567, -2.24], [-1.513, 5.755, -2.24], [-4.228, 4.445, -2.24], [-6.72, 2.75, -2.24], [-4.005, 1.439, -2.24], [-4.984, 0.0, -1.417], [-7.476, -4.316, -1.417], [-2.492, 4.316, -1.417], [-2.492, 1.439, -0.823], [-4.984, 5.755, -0.823], [-7.476, 1.439, -0.823], [-0.757, 1.311, 0.0], [-5.741, -1.311, 0.0], [-0.979, 4.316, 0.0], [-3.249, 5.627, 0.0], [-0.757, 7.322, 0.0], [-3.471, 0.0, 0.0], [-5.741, 1.311, 0.0], [-3.249, 3.006, 0.0], [-5.963, 4.316, 0.0], [0.0, 2.878, 0.823], [-2.492, -1.439, 0.823], [-4.984, 2.878, 0.823], [-4.984, 0.0, 1.417], [-7.476, -4.316, 1.417], [-2.492, 4.316, 1.417], [-4.228, 1.567, 2.24], [-6.72, -0.128, 2.24], [-4.005, -1.439, 2.24], [-6.72, -2.75, 2.24], [-1.736, -0.128, 2.24], [-6.498, 2.878, 2.24], [-1.736, 5.884, 2.24], [-4.228, 4.188, 2.24], [-1.513, 2.878, 2.24], [-2.492, 1.439, 3.064], [-4.984, -2.878, 3.064], [0.0, 5.755, 3.064], [0.0, 2.878, 3.657], [-2.492, -1.439, 3.657], [-4.984, 2.878, 3.657], [-5.74, -1.575, 4.472], [-3.24, 0.128, 4.488], [-5.964, 1.456, 4.489], [-0.744, 7.091, 4.505], [-5.758, 4.436, 4.493], [-0.977, 1.431, 4.498], [-3.255, 2.743, 4.46], [-0.75, 4.452, 4.443], [-3.478, 5.755, 4.457], [-4.989, 0.003, 5.261], [-7.474, -4.3, 5.35], [-2.486, 4.307, 5.252], [-2.483, 1.439, 5.927], [-5.013, -2.866, 5.891], [0.014, 5.749, 5.901], [-1.736, 5.645, 6.622], [-1.729, 3.007, 6.658], [-6.497, -0.022, 6.669], [-4.053, 4.331, 6.672], [-4.198, -1.292, 6.684], [-4.238, 1.31, 6.71], [-6.724, -3.018, 6.775], [-1.535, -0.017, 6.818], [-6.73, 3.006, 6.855], [-2.48, 7.129, 7.502], [-4.976, 2.885, 7.549], [-0.016, 2.878, 7.684], [-4.997, -0.021, 8.01], [-2.521, 4.315, 8.032], [-0.027, 0.021, 8.249], [-0.831, 4.242, 8.761], [-3.569, 3.0, 8.819], [-3.203, 5.93, 8.817], [-5.903, -1.346, 8.948], [-0.774, 1.588, 8.973], [-5.741, 1.486, 9.02], [-0.949, 7.166, 9.171], [-3.379, 0.046, 9.219], [-5.842, 4.393, 9.299], [-4.817, -2.621, 9.74], [-0.062, 5.492, 9.83], [-3.984, 1.704, 10.014], [-2.321, -0.977, 10.509], [-0.752, 2.094, 10.731], [-5.936, 3.919, 11.155], [-5.54, -0.12, 11.464], [-0.486, 4.2, 12.109], [-4.192, -2.132, 12.126], [-0.655, 0.079, 12.253], [-4.541, 2.167, 12.3], [-3.023, 4.221, 12.206], [-7.026, 2.14, 12.832], [-3.083, 0.094, 12.944], [-6.716, -2.213, 12.952], [-1.866, 2.225, 13.938], [-5.588, 4.342, 13.951], [-1.841, 6.492, 13.953], [-5.545, -0.008, 14.02], [-4.312, 2.215, 14.77], [-0.646, 4.341, 14.659], [-4.307, -2.203, 14.692], [-0.607, 0.013, 14.75], [-6.842, -2.14, 15.603], [-3.093, 0.007, 15.638], [-6.82, 2.15, 15.62], [-3.102, 4.337, 15.659], [-5.593, -0.001, 16.505], [-1.854, 2.163, 16.45], [-5.597, 4.323, 16.46], [-1.847, 6.478, 16.456], [-0.606, 0.004, 17.326], [-4.365, -2.145, 17.321], [-0.602, 4.31, 17.303], [-4.345, 2.145, 17.34], [-6.84, -2.168, 18.141], [-3.097, -0.003, 18.208], [-6.85, 2.156, 18.195], [-3.116, 4.315, 18.181], [-1.882, 6.467, 18.98], [-5.614, 4.299, 19.018], [-1.845, 2.15, 19.028], [-5.601, -0.008, 19.039], [-0.647, -0.049, 19.978], [-4.298, -2.181, 19.955], [-0.654, 4.35, 19.869], [-4.366, 2.142, 19.909]]}}], "notes_on_the_results": {"notes": ["the search could add or remove atoms at the chemical potentials given, as if from a reservoir, and the interface energy includes what that gained; had the two crystals been their only source, with pure elements left over, the same cells would give 1.25 J/m², or less if those elements reacted in turn"]}, "run_times": ["structure search with the learned potential PET-MAD, 2 runs (210 to 232 atoms): 1,041 to 1,209 s each on 16 vCPUs (AMD EPYC).", "r²SCAN relaxation in our DFT code (210 atoms): 345 s on 16 vCPUs (Intel Xeon).", "r²SCAN single point in our DFT code (210 atoms): 2,205 s on 16 vCPUs (Intel Xeon)."]}